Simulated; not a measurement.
{"formula": "Rb2PO3F", "space_group": "Pnma", "property": "phonon spectrum", "method": {"name": "harmonic phonons by finite displacements in r²SCAN", "program": "The DFT code for the forces and phonopy 4.13 for the interpolation, with our own scripts for the force constants and sums", "known_error": "In our tests of r²SCAN on insulators without moments, the highest optical frequency at Γ, without any longitudinal shift, was typically 1.3% from the measured one (91 crystals) and the entropy at 298 K 1.2% (62), with nine in ten within about 6 and 4%, but one soft polar mode was 30% too low."}, "notes": ["The force constants are from frozen waves at 8 distinct wavevectors, on a superlattice that is at least 12 Å across.", "The LO–TO splitting is from Born charges and ε∞ found by perturbation theory with r²SCAN.", "The optical frequencies at Γ are without the shift of the longitudinal modes.", "The sums over the modes are given whether or not the crystal survives to each temperature, and leave out anharmonicity and thermal expansion.", "An instability between the calculated wavevectors could be missed, as could a weak one to a uniform strain.", "The Debye temperature is that of a Debye spectrum with the same mean frequency, and can lie far from the usual one, which rests on the sound waves.", "The dispersion's lines are in the reciprocal axes of the conventional cell, and run from Γ up to the wave that doubles the primitive cell. A point with * is interpolated, which is least sure for the lowest branches, and can make a real mode imaginary. At ζ = 0 the longitudinal modes have their shift for that direction.", "Wavevectors q are in the reciprocal axes of the conventional cell.", "The remaining notes are on the crystal's structure and ground state.", "The gap in r²SCAN is typically 20 to 30% too narrow, by our tests."], "structure": {"cell": {"a": 7.898, "b": 6.116, "c": 10.511}, "sites": [["Rb", "4c", 0.0037, 0.25, 0.2158], ["Rb", "4c", 0.1713, 0.25, 0.5796], ["P", "4c", 0.2421, 0.25, 0.9158], ["O", "4c", 0.3068, 0.25, 0.0511], ["O", "8d", 0.2251, 0.5417, 0.343], ["F", "4c", 0.0346, 0.25, 0.933]], "relaxed_in": "r²SCAN", "starting_structure": "a measured one from the Crystallography Open Database"}, "values": {"has_imaginary_modes": false, "highest_frequency_cm-1": 1218, "optical_frequencies_at_gamma_cm-1": [23, 39, 43, 54, 57, 62, 62, 64, 64, 66, 70, 70, 70, 73, 74, 77, 79, 79, 80, 82, 86, 89, 90, 92, 97, 97, 101, 102, 106, 106, 108, 108, 111, 112, 113, 117, 118, 121, 123, 126, 128, 130, 134, 138, 141, 360, 360, 360, 361, 364, 365, 365, 370, 512, 514, 514, 516, 520, 520, 521, 522, 524, 525, 531, 531, 659, 671, 676, 690, 998, 999, 1003, 1005, 1153, 1155, 1162, 1163, 1164, 1164, 1166, 1202], "highest_longitudinal_frequency_at_gamma_cm-1": 1218, "frequencies_at_zone_boundary_cm-1": {"q = (0, 0, 1/2)": [21, 21, 30, 30, 44, 44, 57, 57, 62, 62, 63, 63, 72, 72, 72, 72, 73, 73, 75, 75, 81, 81, 84, 84, 84, 84, 90, 90, 99, 99, 104, 104, 108, 108, 111, 111, 113, 113, 120, 120, 123, 123, 126, 126, 133, 133, 164, 164, 360, 360, 361, 361, 364, 364, 367, 367, 513, 513, 515, 515, 520, 520, 524, 524, 526, 526, 532, 532, 664, 664, 685, 685, 998, 998, 1004, 1004, 1159, 1159, 1162, 1162, 1164, 1164, 1205, 1205], "q = (1/2, 0, 0)": [22, 22, 39, 39, 44, 44, 61, 61, 65, 65, 68, 68, 70, 70, 72, 72, 75, 75, 76, 76, 84, 84, 88, 88, 88, 88, 91, 91, 98, 98, 98, 98, 99, 99, 109, 109, 115, 115, 117, 117, 120, 120, 129, 129, 134, 134, 161, 161, 361, 361, 362, 362, 362, 362, 368, 368, 512, 512, 516, 516, 521, 521, 522, 522, 523, 523, 529, 529, 682, 682, 705, 705, 1001, 1001, 1006, 1006, 1154, 1154, 1163, 1163, 1163, 1163, 1181, 1181], "q = (0, 1/2, 1/2)": [24, 24, 53, 53, 57, 57, 59, 59, 63, 63, 64, 64, 66, 66, 70, 70, 77, 77, 83, 83, 88, 88, 92, 92, 94, 94, 97, 97, 102, 102, 103, 103, 103, 103, 109, 109, 116, 116, 119, 119, 125, 125, 128, 128, 139, 139, 140, 140, 359, 359, 360, 360, 367, 367, 371, 371, 512, 512, 514, 514, 519, 519, 524, 524, 532, 532, 532, 532, 667, 667, 676, 676, 1000, 1000, 1000, 1000, 1153, 1153, 1156, 1156, 1172, 1172, 1212, 1212], "q = (0, 1/2, 0)": [25, 25, 45, 45, 60, 60, 63, 63, 65, 65, 67, 67, 67, 67, 73, 73, 82, 82, 83, 83, 85, 85, 89, 89, 94, 94, 96, 96, 97, 97, 102, 102, 109, 109, 110, 110, 115, 115, 121, 121, 124, 124, 127, 127, 134, 134, 141, 141, 359, 359, 361, 361, 364, 364, 373, 373, 512, 512, 514, 514, 520, 520, 524, 524, 532, 532, 533, 533, 666, 666, 676, 676, 1000, 1000, 1001, 1001, 1156, 1156, 1156, 1156, 1171, 1171, 1211, 1211], "q = (1/2, 0, 1/2)": [33, 33, 36, 36, 51, 51, 52, 52, 62, 62, 69, 69, 72, 72, 77, 77, 80, 80, 81, 81, 83, 83, 85, 85, 87, 87, 91, 91, 92, 92, 95, 95, 101, 101, 108, 108, 118, 118, 118, 118, 122, 122, 123, 123, 149, 149, 150, 150, 362, 362, 362, 362, 362, 362, 367, 367, 513, 513, 514, 514, 522, 522, 523, 523, 524, 524, 527, 527, 687, 687, 693, 693, 1001, 1001, 1003, 1003, 1163, 1163, 1163, 1163, 1169, 1169, 1174, 1174], "q = (1/2, 1/2, 0)": [54, 54, 54, 54, 60, 60, 60, 60, 67, 67, 67, 67, 70, 70, 70, 70, 77, 77, 77, 77, 90, 90, 90, 90, 96, 96, 96, 96, 101, 101, 101, 101, 110, 110, 110, 110, 116, 116, 116, 116, 124, 124, 124, 124, 137, 137, 137, 137, 361, 361, 361, 361, 368, 368, 368, 368, 512, 512, 512, 512, 522, 522, 522, 522, 529, 529, 529, 529, 680, 680, 680, 680, 1000, 1000, 1000, 1000, 1157, 1157, 1157, 1157, 1187, 1187, 1187, 1187], "q = (1/2, 1/2, 1/2)": [56, 56, 56, 56, 59, 59, 59, 59, 64, 64, 64, 64, 71, 71, 71, 71, 73, 73, 73, 73, 92, 92, 92, 92, 96, 96, 96, 96, 102, 102, 102, 102, 111, 111, 111, 111, 115, 115, 115, 115, 126, 126, 126, 126, 137, 137, 137, 137, 362, 362, 362, 362, 368, 368, 368, 368, 512, 512, 512, 512, 522, 522, 522, 522, 529, 529, 529, 529, 680, 680, 680, 680, 1000, 1000, 1000, 1000, 1155, 1155, 1155, 1155, 1189, 1189, 1189, 1189]}, "dispersion_cm-1": {"(ζ, 0, 0)": {"ζ = 0": [0, 0, 0, 23, 39, 43, 54, 57, 62, 62, 64, 64, 66, 70, 70, 70, 73, 74, 77, 79, 80, 80, 82, 86, 90, 90, 92, 97, 97, 101, 102, 106, 106, 108, 108, 111, 112, 113, 117, 118, 121, 123, 126, 130, 134, 138, 140, 179, 360, 360, 360, 361, 364, 365, 365, 370, 514, 514, 515, 517, 520, 520, 521, 522, 524, 525, 531, 531, 671, 676, 690, 716, 999, 1003, 1005, 1008, 1153, 1155, 1162, 1163, 1164, 1164, 1166, 1202], "ζ = 1/4*": [13, 21, 23, 38, 42, 49, 50, 59, 60, 63, 64, 66, 67, 70, 70, 71, 74, 76, 80, 81, 81, 83, 84, 86, 87, 90, 91, 95, 97, 100, 101, 102, 102, 104, 108, 112, 113, 113, 117, 118, 120, 122, 126, 129, 134, 139, 147, 174, 360, 360, 360, 363, 363, 364, 364, 370, 513, 514, 516, 517, 520, 521, 521, 521, 523, 524, 529, 530, 677, 679, 695, 714, 1000, 1002, 1005, 1007, 1153, 1154, 1163, 1163, 1164, 1164, 1170, 1195], "ζ = 1/2": [22, 22, 39, 39, 44, 44, 61, 61, 65, 65, 68, 68, 70, 70, 72, 72, 75, 75, 76, 76, 84, 84, 88, 88, 88, 88, 91, 91, 98, 98, 98, 98, 99, 99, 109, 109, 115, 115, 117, 117, 120, 120, 129, 129, 134, 134, 161, 161, 361, 361, 362, 362, 362, 362, 368, 368, 512, 512, 516, 516, 521, 521, 522, 522, 523, 523, 529, 529, 682, 682, 705, 705, 1001, 1001, 1006, 1006, 1154, 1154, 1163, 1163, 1163, 1163, 1181, 1181]}, "(0, ζ, 0)": {"ζ = 0": [0, 0, 0, 23, 39, 43, 54, 57, 62, 62, 64, 64, 66, 70, 70, 70, 73, 76, 77, 79, 79, 80, 82, 89, 90, 90, 92, 97, 97, 101, 102, 106, 106, 108, 108, 111, 112, 113, 117, 118, 123, 126, 128, 130, 134, 138, 141, 175, 360, 360, 360, 361, 364, 365, 365, 370, 512, 514, 514, 515, 520, 520, 522, 524, 525, 531, 531, 533, 659, 671, 676, 690, 998, 999, 1003, 1005, 1153, 1155, 1162, 1163, 1164, 1166, 1202, 1218], "ζ = 1/4*": [17, 26, 31, 38, 48, 54, 59, 60, 61, 62, 66, 68, 69, 70, 73, 75, 75, 77, 79, 80, 80, 81, 84, 88, 92, 93, 94, 95, 97, 102, 103, 107, 108, 108, 109, 111, 113, 117, 121, 123, 124, 126, 127, 127, 130, 132, 133, 166, 359, 360, 362, 362, 363, 365, 367, 373, 512, 513, 514, 515, 519, 520, 522, 524, 527, 533, 533, 533, 661, 672, 673, 685, 998, 999, 1002, 1003, 1153, 1154, 1162, 1163, 1167, 1168, 1203, 1217], "ζ = 1/2": [25, 25, 45, 45, 60, 60, 63, 63, 65, 65, 67, 67, 67, 67, 73, 73, 82, 82, 83, 83, 85, 85, 89, 89, 94, 94, 96, 96, 97, 97, 102, 102, 109, 109, 110, 110, 115, 115, 121, 121, 124, 124, 127, 127, 134, 134, 141, 141, 359, 359, 361, 361, 364, 364, 373, 373, 512, 512, 514, 514, 520, 520, 524, 524, 532, 532, 533, 533, 666, 666, 676, 676, 1000, 1000, 1001, 1001, 1156, 1156, 1156, 1156, 1171, 1171, 1211, 1211]}, "(0, 0, ζ)": {"ζ = 0": [0, 0, 0, 23, 39, 43, 54, 58, 62, 62, 64, 64, 66, 70, 70, 70, 73, 74, 77, 79, 79, 80, 86, 87, 89, 90, 92, 97, 97, 101, 102, 106, 106, 108, 109, 111, 112, 117, 117, 120, 121, 123, 128, 130, 134, 138, 141, 175, 360, 360, 360, 361, 364, 365, 365, 370, 512, 514, 515, 515, 520, 521, 522, 524, 525, 531, 531, 532, 659, 672, 676, 690, 998, 999, 1003, 1005, 1153, 1162, 1163, 1164, 1164, 1166, 1202, 1207], "ζ = 1/4*": [13, 16, 23, 30, 40, 40, 50, 58, 62, 63, 63, 66, 69, 71, 71, 71, 71, 76, 77, 77, 78, 80, 85, 85, 87, 89, 91, 95, 98, 101, 101, 106, 106, 109, 109, 111, 112, 116, 117, 122, 122, 123, 126, 129, 131, 136, 151, 172, 360, 360, 360, 361, 364, 365, 365, 369, 512, 514, 515, 515, 520, 521, 523, 524, 525, 529, 532, 532, 661, 668, 680, 688, 998, 999, 1003, 1004, 1155, 1162, 1163, 1164, 1164, 1164, 1203, 1206], "ζ = 1/2": [21, 21, 30, 30, 44, 44, 57, 57, 62, 62, 63, 63, 72, 72, 72, 72, 73, 73, 75, 75, 81, 81, 84, 84, 84, 84, 90, 90, 99, 99, 104, 104, 108, 108, 111, 111, 113, 113, 120, 120, 123, 123, 126, 126, 133, 133, 164, 164, 360, 360, 361, 361, 364, 364, 367, 367, 513, 513, 515, 515, 520, 520, 524, 524, 526, 526, 532, 532, 664, 664, 685, 685, 998, 998, 1004, 1004, 1159, 1159, 1162, 1162, 1164, 1164, 1205, 1205]}}, "density_of_states": {"bin_width_cm-1": 100, "percent_of_modes": [36, 21, 0, 10, 0, 14, 5, 0, 0, 1, 3, 8, 1]}, "mean_frequency_cm-1": 352, "mean_frequency_by_element_cm-1": {"Rb": 81, "P": 623, "O": 459, "F": 300}, "debye_temperature_of_the_mean_frequency_K": 675, "widest_gap_cm-1": 282, "branch_groups": [{"branches": 48, "range_cm-1": [0, 179], "kinetic_energy_percent": {"Rb": 50, "O": 30, "F": 12}}, {"branches": 8, "range_cm-1": [359, 374], "kinetic_energy_percent": {"O": 70, "F": 29}}, {"branches": 12, "range_cm-1": [510, 534], "kinetic_energy_percent": {"O": 64, "P": 18, "F": 18}}, {"branches": 4, "range_cm-1": [659, 716], "kinetic_energy_percent": {"P": 50, "F": 41}}, {"branches": 4, "range_cm-1": [998, 1008], "kinetic_energy_percent": {"O": 92}}, {"branches": 8, "range_cm-1": [1153, 1218], "kinetic_energy_percent": {"O": 55, "P": 45}}], "zero_point_energy_meV_per_atom": 65.5, "vibrational_free_energy_meV_per_atom": {"50 K": 65, "100 K": 60, "200 K": 41, "298 K": 14, "600 K": -105, "1000 K": -316}, "vibrational_entropy_J_per_K_mol_atoms": {"50 K": 5.2, "100 K": 12.7, "200 K": 22.8, "298 K": 30.0, "600 K": 44.6, "1000 K": 56.5}, "isochoric_heat_capacity_J_per_K_mol_atoms": {"50 K": 8.5, "100 K": 12.8, "200 K": 16.6, "298 K": 19.0, "600 K": 22.5, "1000 K": 23.9}, "isochoric_specific_heat_at_298_K_J_per_g_K": 0.495, "mean_on_site_force_constant_N_per_m": {"Rb": 38, "P": 1040, "O": 337, "F": 158}, "rms_displacement_along_one_axis_at_298_K_Å": {"Rb": 0.146, "P": 0.116, "O": 0.175, "F": 0.207}, "rms_displacement_along_one_axis_at_0_K_Å": {"Rb": 0.053, "P": 0.049, "O": 0.077, "F": 0.082}, "rms_displacement_by_axis_at_298_K_Å": {"Rb": {"a": 0.141, "b": 0.157, "c": 0.141}, "P": {"a": 0.113, "b": 0.122, "c": 0.113}, "O": {"a": 0.203, "b": 0.161, "c": 0.158}, "F": {"a": 0.115, "b": 0.282, "c": 0.189}}}, "ground_state": {"method": "r²SCAN", "program": "dft", "energy_above_hull_meV_per_atom": 0, "magnetic_order": "none"}, "notes_on_the_results": {"notes": ["The zone's boundary is listed only where a wave doubles the cell. The softest mode there has 53% of its kinetic energy on Rb, 22% on F and 19% on O, and moves the atoms mostly along b. F moves furthest."]}, "run_times": {"this_property": ["r²SCAN single point (28 atoms, 32 k-points): 25 s on 4 vCPUs (AMD EPYC).", "r²SCAN single point, 109 runs: from 9 s (28 atoms, 32 k-points) to 30 s (56 atoms, 16 k-points) on 16 vCPUs, summing to 38 min.", "r²SCAN DFPT permittivity and Born charges with their ground state (28 atoms, 24 k-points, further k-points of its own for the field's response): 27 s on 16 vCPUs (AMD EPYC).", "phonopy, phonon spectrum and thermal properties from given force constants (28 atoms): 7 s on 4 vCPUs (AMD EPYC).", "phonopy, phonon density of states from given force constants (28 atoms): 4 s on 4 vCPUs (AMD EPYC).", "phonopy, phonon dispersion from given force constants (28 atoms): 2 s on 4 vCPUs (AMD EPYC).", "Together these used 10 vCPU-hours."]}}